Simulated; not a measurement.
{"material": "amorphous SiO₂/largely crystalline HfO₂ with an oxide layer of 75% Gd and 25% V", "family": "dipole layers between amorphous silica and largely crystalline hafnia", "design": {"dopant": "V", "codopant": "Gd", "share": 75}, "added_cations_1e14_per_cm2": {"Gd": 5.44, "V": 1.81}, "method": "Learned potentials made this structure. NEP89 quenched the two films, and PET-MAD relaxed them, and then, with every mass set to 25 u, melted the middle of the stack at 5000 K, held it at 3200 K for 4.5 ps, cooled it to 1400 K in 9 ps and then to 100 K, and relaxed it. r²SCAN in VASP at 420 eV (PAW, Γ point, dipole correction) then relaxed it for up to 12 steps, towards 0.12 eV/Å. Atoms tagged 0 stayed where the potentials put them, and those tagged 2 moved as one body. A threshold shift is the vacuum step of a blank, which is the same stack with a layer of HfO₂, less this stack's. The learned potential is poor for open 4f shells, so it melted Y in place of Gd, and only the DFT relaxation tells the two apart. There Gd is trivalent, with its 4f electrons held in the core, so their levels are left out of the gap. Our DFT code has no PAW file of Eu, Gd or Yb with 4f in the core, so VASP calculated these cells. The undoped ones are our DFT code's.", "check_against_measurements": "This method missed its check: for six elements, differences between mean shifts were 0.32 V off, where 0.25 was allowed and predicting no change gives 0.44. That supports a large change's direction, and not its size. The other quantities are unchecked. Measured with Gd alone, in other stacks: about −0.35 V from a cap of unknown dose, though +0.11 V without the gate's silicon overlayer (Caraveo-Frescas et al., Applied Physics Letters, 2012). No measured shift was compared for V.", "limits": "There is no silicon channel, gate metal or fixed charge, and the layer was put at the interface by hand. The potentials have no explicit long-range electrostatics. PET-MAD's energies favour large dipoles more than r²SCAN's do, so it probably exaggerates differences between layers. The slab's free faces can set its gap. The melt's height is fixed by an assumed volume for each oxide, which the added thickness mostly repeats.", "note": "This is one small glass. Its step scatters from glass to glass by 0.6 to 1.2 V, depending on the layer, so only the mean of many is a prediction. A state's shares are of its weight inside VASP's PAW spheres, and another division would give other shares.", "zero_of_the_shifts": "The blank only adds HfO₂ to HfO₂, which should shift nothing, yet its vacuum step lies 0.26 ± 0.05 V from that of the stack with no layer, for an unknown cause. So the zero of these shifts is unsure by about that much, and those from the blank were mostly more negative than the measured ones.", "threshold_shift_of_all_cells_V": {"mean": -0.349, "standard_error": 0.066, "cells": 128, "mean_from_the_stack_with_no_layer": -0.084}, "r2SCAN": {"vacuum_step_hafnia_less_silica_eV": -1.73, "slab_gap_eV": 2.255, "highest_filled_state_shares": {"Si": 0.0, "O": 0.92, "Hf": 0.07, "Gd": 0.0, "V": 0.0}, "lowest_empty_state_shares": {"Si": 0.0, "O": 0.17, "Hf": 0.06, "Gd": 0.01, "V": 0.76}, "threshold_shift_V": -0.187, "largest_force_left_eV_per_angstrom": 0.549, "dopants": {"Gd": {"effective_coordination_number": 5.16, "oxygen_bond_angstrom": 2.257, "share_of_its_oxygens_on_Si": 0.36, "share_of_its_oxygens_on_Hf": 0.64}, "V": {"effective_coordination_number": 3.95, "oxygen_bond_angstrom": 1.714, "share_of_its_oxygens_on_Si": 0.0, "share_of_its_oxygens_on_Hf": 0.88}}, "Si_O_Si_bridges": 43, "oxygens_on_one_Si": 10, "O_O_bonds": 0}, "structure_from_the_learned_potentials": {"cell_angstrom": [10.5, 10.5, 29.0], "elements": "Si Si O O Si O Si O O O O O Si O O O Si O O O O Si O O Si O O O O O Si O O O O O O Si O O Si O O O Si O O O O O O Si O Si O O O Si O Si Si O Si Si Si Si Si O Si O Si O O O O Hf O Hf O O Hf O O Hf Hf Hf O Hf Hf O Hf O O O O O O O O Hf Hf O O O Hf Hf O Hf O O O O O Hf O O Hf Hf O O O Hf O O O O O Hf O O O Hf Hf O O O O Hf Hf Hf O O O O O O Gd Gd O O Gd O O O V O O O Gd O O Gd V Gd O O", "tags": "1110110010101001010011110011100110001110111001110010000001111010000001102221222211111211211112222121222122122211211222111121112111222122112121211111111111111111111111", "positions_angstrom": [[9.498, 8.223, 11.371], [9.725, 4.335, 11.71], [9.59, 7.268, 10.058], [8.092, 8.083, 7.73], [0.131, 2.675, 9.079], [0.585, 1.138, 15.078], [3.524, 4.917, 7.756], [3.116, 3.634, 6.811], [1.421, 9.809, 9.81], [4.098, 6.416, 5.264], [4.225, 3.181, 11.387], [0.769, 2.7, 5.835], [0.231, 0.098, 10.596], [2.774, 8.664, 6.234], [2.64, 6.227, 7.397], [7.362, 1.373, 9.859], [5.498, 5.743, 5.896], [10.469, 3.693, 10.367], [1.29, 6.825, 5.308], [4.812, 10.078, 5.828], [3.678, 8.842, 10.76], [4.751, 3.531, 9.9], [0.165, 5.312, 12.52], [3.15, 0.879, 10.714], [6.309, 0.128, 6.022], [5.06, 5.32, 7.402], [5.476, 7.862, 12.464], [2.942, 6.882, 12.476], [3.562, 4.458, 9.288], [6.863, 2.955, 7.465], [2.055, 2.389, 6.791], [5.069, 2.187, 9.028], [9.436, 9.658, 10.637], [10.346, 6.828, 7.649], [1.585, 2.335, 8.349], [8.13, 5.674, 8.743], [0.574, 0.6, 12.123], [6.85, 0.4, 11.082], [3.457, 1.591, 13.329], [6.619, 6.899, 5.84], [8.596, 3.683, 14.491], [10.177, 1.284, 9.685], [6.508, 6.778, 10.37], [3.594, 10.123, 8.263], [2.75, 7.057, 6.003], [8.303, 4.955, 11.254], [6.174, 4.264, 9.968], [6.548, 9.396, 10.535], [6.418, 1.572, 5.263], [9.166, 7.465, 5.408], [5.494, 0.941, 11.776], [3.431, 10.082, 6.657], [10.021, 4.987, 5.898], [7.791, 7.989, 6.123], [2.642, 0.963, 6.293], [6.151, 4.342, 5.289], [6.517, 0.387, 7.607], [3.882, 8.135, 12.244], [7.835, 0.376, 12.303], [3.031, 10.014, 9.822], [4.062, 1.636, 11.824], [9.66, 3.036, 7.818], [7.286, 5.397, 10.088], [9.029, 7.041, 8.569], [10.364, 6.546, 6.038], [6.956, 3.012, 5.832], [6.589, 1.735, 8.492], [8.534, 3.008, 5.436], [9.867, 3.431, 6.243], [9.163, 3.269, 12.94], [6.657, 8.015, 11.382], [7.341, 9.453, 5.57], [5.989, 7.367, 23.731], [8.382, 9.116, 21.724], [3.182, 0.366, 23.678], [7.564, 0.677, 16.433], [5.66, 2.117, 21.92], [9.798, 0.363, 22.209], [5.989, 0.367, 23.731], [3.132, 9.118, 21.722], [7.385, 5.69, 19.655], [7.062, 0.162, 20.025], [1.54, 1.963, 18.331], [0.439, 2.612, 16.416], [6.12, 5.568, 15.86], [7.133, 9.116, 23.309], [10.172, 7.822, 20.064], [8.195, 1.834, 19.644], [4.547, 7.367, 22.204], [3.444, 5.181, 17.679], [5.654, 9.234, 19.34], [9.92, 3.94, 15.394], [4.45, 9.294, 17.74], [5.66, 5.616, 21.919], [3.131, 2.118, 21.722], [0.74, 0.364, 23.735], [3.131, 5.62, 21.722], [7.092, 2.016, 17.923], [8.43, 3.868, 23.683], [5.635, 3.4, 18.285], [1.885, 5.614, 23.309], [5.989, 3.868, 23.733], [0.41, 9.115, 21.921], [9.603, 1.294, 17.306], [7.134, 5.616, 23.31], [1.884, 2.114, 23.309], [7.16, 3.646, 19.798], [7.134, 2.116, 23.31], [0.739, 3.865, 23.737], [3.18, 3.867, 23.677], [4.506, 7.397, 20.071], [4.231, 0.076, 19.952], [8.381, 2.118, 21.725], [0.035, 9.894, 16.399], [1.033, 8.833, 15.113], [3.181, 7.367, 23.68], [9.797, 7.364, 22.21], [4.548, 3.868, 22.205], [2.358, 3.403, 15.776], [8.877, 10.088, 15.32], [9.656, 0.309, 20.073], [3.466, 5.705, 19.636], [0.409, 5.615, 21.922], [5.537, 3.629, 16.237], [3.039, 0.305, 16.038], [7.153, 7.765, 19.738], [0.409, 2.115, 21.924], [3.232, 0.424, 18.108], [4.605, 4.102, 19.989], [7.248, 9.675, 17.814], [0.741, 7.364, 23.734], [1.886, 9.113, 23.308], [9.797, 3.864, 22.21], [5.839, 0.475, 15.482], [8.43, 7.367, 23.684], [8.43, 0.365, 23.682], [9.712, 8.568, 17.641], [8.622, 9.158, 19.37], [4.549, 0.368, 22.206], [1.55, 8.695, 20.057], [5.659, 9.118, 21.919], [6.23, 5.422, 17.957], [8.381, 5.619, 21.724], [8.915, 5.736, 18.622], [1.926, 7.006, 19.164], [8.037, 2.224, 14.96], [1.167, 6.826, 13.595], [0.147, 6.562, 17.882], [7.582, 4.918, 14.659], [8.092, 7.918, 12.129], [1.944, 10.454, 13.763], [1.49, 6.104, 15.896], [3.618, 9.144, 13.528], [9.838, 3.273, 19.978], [2.824, 5.064, 16.092], [4.24, 2.066, 17.772], [4.087, 5.546, 15.09], [0.547, 4.268, 17.792], [4.284, 2.07, 15.393], [1.522, 9.786, 18.481], [6.01, 7.465, 15.739], [9.289, 0.963, 13.516], [0.885, 3.327, 19.187], [4.753, 9.119, 15.52], [0.192, 8.275, 12.423], [1.921, 4.271, 20.028]]}, "structure_after_r2SCAN": {"cell_angstrom": [10.5, 10.5, 29.0], "elements": "Si Si O O Si O Si O O O O O Si O O O Si O O O O Si O O Si O O O O O Si O O O O O O Si O O Si O O O Si O O O O O O Si O Si O O O Si O Si Si O Si Si Si Si Si O Si O Si O O O O Hf O Hf O O Hf O O Hf Hf Hf O Hf Hf O Hf O O O O O O O O Hf Hf O O O Hf Hf O Hf O O O O O Hf O O Hf Hf O O O Hf O O O O O Hf O O O Hf Hf O O O O Hf Hf Hf O O O O O O Gd Gd O O Gd O O O V O O O Gd O O Gd V Gd O O", "tags": "1110110010101001010011110011100110001110111001110010000001111010000001102221222211111211211112222121222122122211211222111121112111222122112121211111111111111111111111", "positions_angstrom": [[9.624, 8.193, 11.447], [9.83, 4.224, 11.666], [9.587, 7.376, 10.046], [8.092, 8.083, 7.73], [0.13, 2.596, 9.039], [0.711, 0.892, 14.993], [3.524, 4.917, 7.756], [3.116, 3.634, 6.811], [1.376, 9.624, 9.755], [4.098, 6.416, 5.264], [4.234, 3.069, 11.36], [0.769, 2.7, 5.835], [0.304, 0.072, 10.544], [2.774, 8.664, 6.234], [2.64, 6.227, 7.397], [7.409, 1.358, 9.83], [5.498, 5.743, 5.896], [10.538, 3.558, 10.344], [1.29, 6.825, 5.308], [4.812, 10.078, 5.828], [3.718, 8.818, 10.676], [4.758, 3.522, 9.893], [0.274, 5.251, 12.412], [2.959, 0.859, 10.567], [6.309, 0.128, 6.022], [5.06, 5.32, 7.402], [5.568, 8.03, 12.452], [3.262, 6.502, 11.958], [3.575, 4.457, 9.292], [6.863, 2.955, 7.465], [2.055, 2.389, 6.791], [5.069, 2.193, 8.999], [9.47, 9.739, 10.955], [10.346, 6.828, 7.649], [1.585, 2.335, 8.349], [8.13, 5.674, 8.743], [0.74, 0.656, 12.005], [6.848, 0.324, 10.981], [3.565, 1.271, 13.16], [6.619, 6.899, 5.84], [8.773, 3.476, 14.377], [10.189, 1.15, 9.545], [6.597, 6.684, 10.544], [3.594, 10.123, 8.263], [2.75, 7.057, 6.003], [8.403, 4.835, 11.216], [6.192, 4.232, 10.002], [6.839, 9.276, 10.46], [6.418, 1.572, 5.263], [9.166, 7.465, 5.408], [5.308, 0.647, 11.31], [3.431, 10.082, 6.657], [10.021, 4.987, 5.898], [7.791, 7.989, 6.123], [2.642, 0.963, 6.293], [6.151, 4.342, 5.289], [6.517, 0.387, 7.607], [3.987, 7.901, 12.008], [7.522, 0.494, 12.404], [2.98, 9.943, 9.757], [4.005, 1.495, 11.626], [9.66, 3.036, 7.818], [7.342, 5.325, 10.115], [9.029, 7.041, 8.569], [10.364, 6.546, 6.038], [6.956, 3.012, 5.832], [6.589, 1.735, 8.492], [8.534, 3.008, 5.436], [9.867, 3.431, 6.243], [9.357, 3.098, 12.844], [6.829, 7.988, 11.434], [7.341, 9.453, 5.57], [6.283, 7.094, 23.413], [8.675, 8.843, 21.406], [3.475, 0.093, 23.361], [7.69, 0.386, 16.233], [5.954, 1.844, 21.602], [10.092, 0.09, 21.891], [6.282, 0.094, 23.413], [3.425, 8.844, 21.404], [7.666, 5.405, 19.352], [7.373, -0.135, 19.745], [1.722, 1.645, 18.04], [0.536, 2.399, 16.248], [6.266, 5.28, 15.662], [7.426, 8.843, 22.991], [10.431, 7.532, 19.784], [8.493, 1.56, 19.303], [4.841, 7.094, 21.886], [3.733, 4.867, 17.378], [5.893, 8.946, 19.028], [10.059, 3.816, 15.312], [4.649, 9.029, 17.46], [5.954, 5.343, 21.601], [3.425, 1.844, 21.404], [1.033, 0.09, 23.417], [3.425, 5.347, 21.404], [7.179, 1.634, 17.745], [8.723, 3.594, 23.365], [5.862, 3.113, 18.051], [2.178, 5.34, 22.991], [6.282, 3.594, 23.415], [0.703, 8.842, 21.603], [9.68, 1.167, 17.247], [7.428, 5.343, 22.992], [2.178, 1.841, 22.991], [7.456, 3.373, 19.479], [7.427, 1.842, 22.992], [1.033, 3.591, 23.419], [3.473, 3.593, 23.36], [4.739, 7.128, 19.762], [4.526, -0.178, 19.656], [8.674, 1.844, 21.407], [0.235, 9.689, 16.299], [1.171, 8.548, 15.105], [3.474, 7.094, 23.362], [10.09, 7.091, 21.892], [4.842, 3.594, 21.887], [2.476, 3.095, 15.517], [9.073, 9.878, 15.179], [9.948, 0.024, 19.794], [3.718, 5.438, 19.326], [0.702, 5.341, 21.605], [5.816, 3.32, 16.02], [3.22, 0.034, 15.802], [7.39, 7.462, 19.482], [0.702, 1.842, 21.606], [3.461, 0.155, 17.846], [4.883, 3.86, 19.72], [7.416, 9.365, 17.568], [1.034, 7.091, 23.416], [2.179, 8.84, 22.99], [10.09, 3.591, 21.892], [6.016, 0.181, 15.232], [8.724, 7.094, 23.366], [8.724, 0.092, 23.364], [9.871, 8.35, 17.447], [8.833, 8.885, 19.162], [4.842, 0.095, 21.888], [1.796, 8.372, 19.761], [5.953, 8.844, 21.601], [6.442, 5.149, 17.726], [8.674, 5.345, 21.406], [9.157, 5.445, 18.257], [2.159, 6.696, 18.842], [8.263, 2.003, 14.855], [1.578, 6.645, 13.363], [0.354, 6.339, 17.47], [7.735, 4.697, 14.472], [8.236, 7.876, 12.248], [2.004, 10.205, 13.608], [1.76, 5.843, 15.578], [3.395, 8.559, 13.398], [10.105, 3.067, 19.712], [3.031, 4.725, 15.815], [4.405, 1.829, 17.532], [4.295, 5.13, 14.757], [0.903, 4.036, 17.565], [4.477, 1.817, 15.17], [1.755, 9.494, 18.216], [6.107, 7.163, 15.546], [9.353, 0.676, 13.312], [1.172, 3.043, 18.953], [4.883, 8.817, 15.206], [0.406, 8.226, 12.4], [2.269, 3.93, 19.794]]}, "run_times": ["melt and quench of 2 cells with the learned potential PET-MAD, 64 runs (166 atoms): 2,123 to 7,068 s each on 4 vCPUs (AMD EPYC, Intel Xeon).", "r²SCAN relaxation in VASP, 128 runs (166 atoms): 1,186 to 7,533 s each on 16 vCPUs (AMD EPYC, Intel Xeon).", "HSE06 single point in VASP, 4 runs (166 atoms): 1,596 to 2,105 s each on 16 vCPUs (AMD EPYC)."]}